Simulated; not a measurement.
{"material": "amorphous Tm₂O₃ on SiGe", "family": "amorphous insulators on silicon, germanium and other cubic channels", "design": {"channel": "SiGe", "host": "Tm", "guest": null, "share": 0.4, "nitrogen": 0}, "what": "one periodic stack of amorphous Tm₂O₃ and SiGe(001), with two interfaces", "formula": "Tm46Ge44O85Si44", "method": "A stack is periodic, with two abrupt interfaces on SiGe(001), and has no native oxide, interlayer, hydrogen or fixed charge. The insulator has just enough extra anions to take the electrons of the faces' cut bonds. The channel is an unstrained, ordered cell of eight atoms, and not a random alloy. The insulator was melted and quenched between the faces by the learned potential PET-MAD, with every mass set to 25 u, under restraints that keep the channel whole, its back bonds free of anions, the anions apart and the film unpolarised. Then r²SCAN relaxed it for up to about eight steps at one k-point, with the channel's inner planes held, and lined up the two sides by the potentials at their atoms. The insulator's edges are medians over 6 cells of the glass alone, which PET-MAD quenched and r²SCAN relaxed. They are from PBE0 with 1/ε∞ of exact exchange, in one snapshot of PET-MAD's zero-point and 300 K vibrations. The channel's edges are HSE06's at r²SCAN's lattice, with the valence edge raised as spin–orbit coupling raises r²SCAN's. The code is our DFT code, but for the channel's lattice and spin–orbit shift and the glass's ε∞, which are VASP's.", "check_against_measurements": {"summary": "This method failed its check, against internal photoemission from one group on 12 channels and photoemission from seven groups on silicon. Between channels, a change in the insulator's conduction edge over the channel's valence edge was 0.68 eV off (root mean square), where 0.5 was allowed and predicting no change gives 0.70. A change of insulator was 0.69 eV off for electrons, against 0.64, and 0.87 for holes, against 0.92. Without silica, both were about twice as far off as predicting no change. Against internal photoemission, the conduction edges of insulators other than silica lay 0.5 eV too low on silicon, on average, and 0.5 eV too high on germanium. Barriers for holes were 0.7 eV too high on average, and Al₂O₃'s and HfO₂'s on silicon 0.9 to 2.3 eV too high. Nine of the alloy channels weren't compared, SiGe among them. The channel's gap, which the barrier for electrons subtracts, is unchecked, as are the density, the permittivity and the bonds.", "properties": {}}, "known_limit": "Where our DFT code holds a lanthanide's 4f shell in the core, it uses pslibrary's PAW files with an added f projector. That projector was set by agreement with VASP, so a repeat in VASP isn't wholly independent.", "caveats": ["The potential feels no long-range field, and it sets where the ions near the interface end up, and so the interface's dipole. Melting eight pairs again in r²SCAN moved their mean barriers by up to 0.7 eV, and the standard errors leave that out.", "A stack has a gap if r²SCAN gives it over 0.3 eV at its one k-point. The others are averaged in, and the mean is unsound if they are the majority.", "The learned potential treated Tm as Lu. DFT has Tm with its 4f shell in the core, so the edges leave out any 4f levels.", "By our own rule, a cell is partly crystallised if its cations' strongest Bragg peak is over half a perfect crystal's. Glassy ones have 0.15 to 0.4 of it, and some lie between.", "The hybrid's gaps of these glasses can miss those of real films by about 2 eV either way. Silica's is 9.9 eV against a measured 8.9 (Afanas'ev and Stesmans, 2000)."], "this_stack": {"electron_barrier_ev": 2.592, "hole_barrier_ev": 2.186, "r2scan_gap_at_one_k_point_ev": 1.125}, "mean_of_all_stacks": {"electron_barrier_ev": 2.409, "hole_barrier_ev": 2.367, "percent_with_a_gap": 100.0}, "partly_crystallised": false, "strongest_bragg_peak_of_the_cations": 0.27, "mean_atom_of_the_channel_faces": {"bonds_to_insulator_anions": 2.0, "bonds_to_insulator_cations": 0.062, "bonds_along_the_face": 0.0, "share_with_under_four_bonds": 0.062}, "largest_force_left_ev_angstrom": 0.784, "quench_ps": 14.1, "structure_from_learned_potential": {"lattice_angstrom": [[11.106, 0.0, 0.0], [0.0, 11.106, 0.0], [0.0, 0.0, 30.532]], "sites_fractional": [["Si", 0.0214, 0.0303, 0.4565], ["Ge", 0.2457, 0.2362, 0.4546], ["Si", 0.0478, 0.5056, 0.4581], ["Ge", 0.2335, 0.7448, 0.4471], ["Si", 0.5423, 0.0203, 0.4583], ["Ge", 0.7353, 0.254, 0.4458], ["Si", 0.5087, 0.5233, 0.4599], ["Ge", 0.7346, 0.7351, 0.4637], ["Si", 0.1347, 0.3761, 0.4071], ["Ge", 0.3926, 0.1196, 0.4128], ["Si", 0.1101, 0.8838, 0.4086], ["Ge", 0.3852, 0.6294, 0.4084], ["Si", 0.6056, 0.3875, 0.409], ["Ge", 0.8853, 0.1326, 0.407], ["Si", 0.63, 0.8742, 0.4121], ["Ge", 0.8878, 0.6185, 0.4185], ["Si", 0.0084, 0.2548, 0.3626], ["Ge", 0.2508, 0.0025, 0.3657], ["Si", 0.9965, 0.7474, 0.3658], ["Ge", 0.2547, 0.5043, 0.363], ["Si", 0.5003, 0.2506, 0.3639], ["Ge", 0.7522, 0.0008, 0.3648], ["Si", 0.5087, 0.7548, 0.3643], ["Ge", 0.7502, 0.5048, 0.3671], ["Si", 0.1223, 0.125, 0.3183], ["Ge", 0.3778, 0.375, 0.3183], ["Si", 0.1223, 0.625, 0.3183], ["Ge", 0.3778, 0.875, 0.3183], ["Si", 0.6223, 0.125, 0.3183], ["Ge", 0.8778, 0.375, 0.3183], ["Si", 0.6223, 0.625, 0.3183], ["Ge", 0.8778, 0.875, 0.3183], ["Si", 0.0027, 0.0, 0.2728], ["Ge", 0.2472, 0.25, 0.2728], ["Si", 0.0027, 0.5, 0.2728], ["Ge", 0.2472, 0.75, 0.2728], ["Si", 0.5027, 0.0, 0.2728], ["Ge", 0.7472, 0.25, 0.2728], ["Si", 0.5027, 0.5, 0.2728], ["Ge", 0.7472, 0.75, 0.2728], ["Si", 0.1223, 0.375, 0.2273], ["Ge", 0.3778, 0.125, 0.2273], ["Si", 0.1223, 0.875, 0.2273], ["Ge", 0.3778, 0.625, 0.2273], ["Si", 0.6223, 0.375, 0.2273], ["Ge", 0.8778, 0.125, 0.2273], ["Si", 0.6223, 0.875, 0.2273], ["Ge", 0.8778, 0.625, 0.2273], ["Si", 0.0027, 0.25, 0.1819], ["Ge", 0.2472, 0.0, 0.1819], ["Si", 0.0027, 0.75, 0.1819], ["Ge", 0.2472, 0.5, 0.1819], ["Si", 0.5027, 0.25, 0.1819], ["Ge", 0.7472, 0.0, 0.1819], ["Si", 0.5027, 0.75, 0.1819], ["Ge", 0.7472, 0.5, 0.1819], ["Si", 0.1223, 0.125, 0.1364], ["Ge", 0.3778, 0.375, 0.1364], ["Si", 0.1223, 0.625, 0.1364], ["Ge", 0.3778, 0.875, 0.1364], ["Si", 0.6223, 0.125, 0.1364], ["Ge", 0.8778, 0.375, 0.1364], ["Si", 0.6223, 0.625, 0.1364], ["Ge", 0.8778, 0.875, 0.1364], ["Si", 0.0025, 0.9998, 0.0927], ["Ge", 0.249, 0.2487, 0.0934], ["Si", 0.0027, 0.4992, 0.0878], ["Ge", 0.2514, 0.7405, 0.0902], ["Si", 0.5093, 0.9964, 0.0906], ["Ge", 0.7515, 0.249, 0.0891], ["Si", 0.502, 0.5044, 0.0914], ["Ge", 0.7424, 0.7475, 0.086], ["Si", 0.1244, 0.3597, 0.045], ["Ge", 0.3934, 0.1359, 0.0507], ["Si", 0.1148, 0.8666, 0.05], ["Ge", 0.3932, 0.6344, 0.0407], ["Si", 0.6375, 0.3941, 0.0477], ["Ge", 0.8846, 0.1182, 0.044], ["Si", 0.6035, 0.8707, 0.0366], ["Ge", 0.8764, 0.6218, 0.0394], ["Si", 0.0382, 0.2054, 0.9976], ["Ge", 0.2449, 0.0106, 0.0162], ["Si", 0.9848, 0.7714, 0.9969], ["Ge", 0.278, 0.465, 0.0033], ["Si", 0.5061, 0.2784, 0.0068], ["Ge", 0.7705, 0.9804, 0.9958], ["Si", 0.4471, 0.8299, 0.9753], ["Ge", 0.7166, 0.5354, 0.9905], ["O", 0.5885, 0.3948, 0.798], ["O", 0.8359, 0.3423, 0.8683], ["Tm", 0.1154, 0.3395, 0.9077], ["O", 0.3356, 0.3724, 0.808], ["Tm", 0.2312, 0.646, 0.5423], ["Tm", 0.1643, 0.4789, 0.8214], ["O", 0.3804, 0.872, 0.7773], ["O", 0.9824, 0.2556, 0.9517], ["O", 0.9269, 0.2164, 0.5646], ["O", 0.2886, 0.6441, 0.6722], ["Tm", 0.1842, 0.2865, 0.6609], ["Tm", 0.6046, 0.0192, 0.8981], ["O", 0.9118, 0.5417, 0.6273], ["Tm", 0.6928, 0.2511, 0.7078], ["Tm", 0.4697, 0.3137, 0.9095], ["O", 0.5755, 0.4084, 0.7035], ["Tm", 0.2693, 0.7555, 0.8162], ["Tm", 0.7209, 0.2589, 0.8188], ["O", 0.4252, 0.8883, 0.6887], ["Tm", 0.2627, 0.1954, 0.8303], ["O", 0.0673, 0.7204, 0.9589], ["Tm", 0.9517, 0.4156, 0.5632], ["Tm", 0.1123, 0.6289, 0.6338], ["O", 0.3887, 0.7083, 0.9535], ["Tm", 0.2025, 0.5567, 0.7266], ["Tm", 0.4104, 0.7579, 0.635], ["O", 0.7334, 0.0518, 0.5791], ["O", 0.5488, 0.1478, 0.6765], ["O", 0.3697, 0.2935, 0.6241], ["Tm", 0.4004, 0.1089, 0.6361], ["Tm", 0.3473, 0.3755, 0.5637], ["O", 0.8952, 0.8804, 0.7256], ["O", 0.2582, 0.1115, 0.6792], ["O", 0.1326, 0.6419, 0.7897], ["O", 0.1306, 0.8718, 0.7855], ["O", 0.0252, 0.421, 0.499], ["O", 0.0256, 0.6548, 0.7034], ["Tm", 0.8385, 0.1526, 0.6256], ["Tm", 0.9981, 0.2674, 0.7726], ["O", 0.5148, 0.7206, 0.8542], ["O", 0.7897, 0.5861, 0.7031], ["O", 0.0601, 0.5995, 0.563], ["Tm", 0.9461, 0.4489, 0.693], ["O", 0.2911, 0.2617, 0.8967], ["Tm", 0.1237, 0.9248, 0.6218], ["O", 0.8167, 0.3426, 0.756], ["O", 0.616, 0.619, 0.4752], ["O", 0.7562, 0.7792, 0.5201], ["O", 0.1476, 0.1092, 0.9828], ["O", 0.0689, 0.4369, 0.7572], ["O", 0.8792, 0.8629, 0.8132], ["O", 0.0993, 0.2992, 0.8363], ["O", 0.7519, 0.0583, 0.9449], ["O", 0.7885, 0.2912, 0.4971], ["O", 0.7129, 0.6813, 0.6032], ["Tm", 0.3693, 0.9059, 0.5486], ["Tm", 0.4416, 0.3093, 0.7537], ["Tm", 0.8616, 0.7547, 0.6724], ["O", 0.604, 0.6512, 0.7811], ["Tm", 0.5018, 0.0065, 0.7985], ["O", 0.6544, 0.1144, 0.4681], ["Tm", 0.8092, 0.1147, 0.5224], ["O", 0.059, 0.5158, 0.8829], ["Tm", 0.8637, 0.5303, 0.8788], ["O", 0.8413, 0.6026, 0.8094], ["O", 0.7238, 0.8759, 0.6471], ["O", 0.0133, 0.2506, 0.6989], ["O", 0.1203, 0.4634, 0.666], ["O", 0.2104, 0.4748, 0.951], ["O", 0.3993, 0.3611, 0.9835], ["Tm", 0.2069, 0.6505, 0.9171], ["O", 0.7961, 0.5185, 0.5469], ["O", 0.6288, 0.1461, 0.77], ["Tm", 0.652, 0.8705, 0.5828], ["O", 0.4504, 0.4855, 0.5069], ["O", 0.796, 0.0865, 0.6973], ["O", 0.7881, 0.4476, 0.9467], ["O", 0.3023, 0.5386, 0.5921], ["Tm", 0.4653, 0.5419, 0.8245], ["O", 0.8838, 0.8697, 0.9819], ["Tm", 0.2729, 0.9842, 0.9037], ["O", 0.2247, 0.8197, 0.8813], ["Tm", 0.7054, 0.7548, 0.8302], ["O", 0.7409, 0.6741, 0.8915], ["O", 0.3369, 0.9354, 0.9731], ["O", 0.2787, 0.7976, 0.4994], ["Tm", 0.8805, 0.6792, 0.5684], ["O", 0.4974, 0.974, 0.5048], ["O", 0.1464, 0.0682, 0.8662], ["Tm", 0.6981, 0.5148, 0.645], ["O", 0.8781, 0.1273, 0.8035], ["O", 0.1304, 0.1235, 0.4715], ["O", 0.3146, 0.3871, 0.7091], ["O", 0.147, 0.6145, 0.4717], ["O", 0.1474, 0.3173, 0.5876], ["O", 0.0043, 0.0678, 0.6325], ["Tm", 0.7761, 0.9879, 0.7712], ["O", 0.6268, 0.2111, 0.8803], ["Tm", 0.0265, 0.9983, 0.8203], ["Tm", 0.7187, 0.5143, 0.7622], ["Tm", 0.6076, 0.9701, 0.6859], ["O", 0.1314, 0.9091, 0.6887], ["O", 0.2722, 0.2659, 0.5108], ["O", 0.5478, 0.4674, 0.6008], ["Tm", 0.7769, 0.2629, 0.9284], ["O", 0.5457, 0.8691, 0.9385], ["O", 0.7917, 0.3322, 0.653], ["O", 0.6604, 0.9547, 0.8376], ["O", 0.5766, 0.2313, 0.9634], ["Tm", 0.4844, 0.7382, 0.7363], ["O", 0.4913, 0.745, 0.5655], ["O", 0.3605, 0.6178, 0.7679], ["O", 0.2911, 0.5881, 0.8574], ["O", 0.9596, 0.0032, 0.5032], ["O", 0.3685, 0.1325, 0.7735], ["O", 0.6178, 0.8936, 0.7498], ["Tm", 0.2596, 0.9806, 0.7346], ["O", 0.2434, 0.7851, 0.5929], ["O", 0.4839, 0.9486, 0.6067], ["O", 0.2439, 0.0414, 0.5777], ["O", 0.5303, 0.6423, 0.6724], ["O", 0.9834, 0.7878, 0.6181], ["O", 0.4218, 0.044, 0.8661], ["Tm", 0.6073, 0.5854, 0.551], ["Tm", 0.561, 0.6579, 0.9151], ["Tm", 0.1205, 0.1686, 0.5486], ["O", 0.1045, 0.1009, 0.7653], ["Tm", 0.4219, 0.4765, 0.6587], ["O", 0.5173, 0.484, 0.892], ["Tm", 0.983, 0.7417, 0.7696], ["Tm", 0.9988, 0.0478, 0.703]]}, "structure_after_r2scan": {"lattice_angstrom": [[11.106, 0.0, 0.0], [0.0, 11.106, 0.0], [0.0, 0.0, 30.532]], "sites_fractional": [["Si", 0.0203, 0.0286, 0.4556], ["Ge", 0.2416, 0.2384, 0.456], ["Si", 0.0406, 0.5021, 0.4575], ["Ge", 0.2265, 0.7418, 0.4464], ["Si", 0.5349, 0.0174, 0.4562], ["Ge", 0.7292, 0.2522, 0.4446], ["Si", 0.5081, 0.5229, 0.4555], ["Ge", 0.7305, 0.7357, 0.4606], ["Si", 0.1311, 0.374, 0.4073], ["Ge", 0.3867, 0.1223, 0.4131], ["Si", 0.1084, 0.8824, 0.4079], ["Ge", 0.3785, 0.6303, 0.4075], ["Si", 0.6051, 0.3852, 0.4065], ["Ge", 0.8826, 0.1321, 0.4071], ["Si", 0.6249, 0.8725, 0.4106], ["Ge", 0.8844, 0.6193, 0.4183], ["Si", 0.0069, 0.2532, 0.3623], ["Ge", 0.2497, 0.0019, 0.3654], ["Si", 0.9946, 0.7463, 0.3651], ["Ge", 0.2516, 0.501, 0.3625], ["Si", 0.4972, 0.2485, 0.3631], ["Ge", 0.7501, 0.9993, 0.3644], ["Si", 0.5057, 0.7527, 0.3632], ["Ge", 0.7503, 0.5045, 0.3661], ["Si", 0.1223, 0.125, 0.3183], ["Ge", 0.3778, 0.375, 0.3183], ["Si", 0.1223, 0.625, 0.3183], ["Ge", 0.3778, 0.875, 0.3183], ["Si", 0.6223, 0.125, 0.3183], ["Ge", 0.8778, 0.375, 0.3183], ["Si", 0.6223, 0.625, 0.3183], ["Ge", 0.8778, 0.875, 0.3183], ["Si", 0.0027, 0.0, 0.2728], ["Ge", 0.2472, 0.25, 0.2728], ["Si", 0.0027, 0.5, 0.2728], ["Ge", 0.2472, 0.75, 0.2728], ["Si", 0.5027, 0.0, 0.2728], ["Ge", 0.7472, 0.25, 0.2728], ["Si", 0.5027, 0.5, 0.2728], ["Ge", 0.7472, 0.75, 0.2728], ["Si", 0.1223, 0.375, 0.2273], ["Ge", 0.3778, 0.125, 0.2273], ["Si", 0.1223, 0.875, 0.2273], ["Ge", 0.3778, 0.625, 0.2273], ["Si", 0.6223, 0.375, 0.2273], ["Ge", 0.8778, 0.125, 0.2273], ["Si", 0.6223, 0.875, 0.2273], ["Ge", 0.8778, 0.625, 0.2273], ["Si", 0.0027, 0.25, 0.1819], ["Ge", 0.2472, 0.0, 0.1819], ["Si", 0.0027, 0.75, 0.1819], ["Ge", 0.2472, 0.5, 0.1819], ["Si", 0.5027, 0.25, 0.1819], ["Ge", 0.7472, 0.0, 0.1819], ["Si", 0.5027, 0.75, 0.1819], ["Ge", 0.7472, 0.5, 0.1819], ["Si", 0.1223, 0.125, 0.1364], ["Ge", 0.3778, 0.375, 0.1364], ["Si", 0.1223, 0.625, 0.1364], ["Ge", 0.3778, 0.875, 0.1364], ["Si", 0.6223, 0.125, 0.1364], ["Ge", 0.8778, 0.375, 0.1364], ["Si", 0.6223, 0.625, 0.1364], ["Ge", 0.8778, 0.875, 0.1364], ["Si", 0.9982, 0.0018, 0.0932], ["Ge", 0.2459, 0.2509, 0.0936], ["Si", 0.9988, 0.5005, 0.0882], ["Ge", 0.2456, 0.7486, 0.0888], ["Si", 0.5039, 0.0028, 0.0916], ["Ge", 0.7473, 0.2512, 0.0896], ["Si", 0.5018, 0.5085, 0.0884], ["Ge", 0.741, 0.7481, 0.0872], ["Si", 0.1112, 0.3535, 0.0458], ["Ge", 0.3872, 0.1386, 0.0497], ["Si", 0.1054, 0.8693, 0.0487], ["Ge", 0.3593, 0.616, 0.0363], ["Si", 0.6337, 0.3922, 0.0462], ["Ge", 0.8743, 0.1158, 0.0447], ["Si", 0.6037, 0.8792, 0.0401], ["Ge", 0.8697, 0.6195, 0.04], ["Si", 0.0243, 0.1995, 0.9983], ["Ge", 0.2363, 0.0129, 0.0176], ["Si", 0.9724, 0.7707, 0.998], ["Ge", 0.2553, 0.4465, 0.9996], ["Si", 0.4968, 0.281, 0.0058], ["Ge", 0.7624, 0.9794, 0.9962], ["Si", 0.4526, 0.842, 0.9827], ["Ge", 0.7113, 0.5312, 0.99], ["O", 0.5724, 0.3882, 0.7984], ["O", 0.8205, 0.3287, 0.8685], ["Tm", 0.0922, 0.3191, 0.9049], ["O", 0.3239, 0.3569, 0.8097], ["Tm", 0.2259, 0.6362, 0.5409], ["Tm", 0.1518, 0.4644, 0.8194], ["O", 0.3611, 0.8614, 0.7755], ["O", 0.9634, 0.2441, 0.9525], ["O", 0.915, 0.2074, 0.5618], ["O", 0.2809, 0.6319, 0.6712], ["Tm", 0.1673, 0.2794, 0.6599], ["Tm", 0.5868, 0.0096, 0.8959], ["O", 0.9008, 0.5356, 0.625], ["Tm", 0.6795, 0.242, 0.7057], ["Tm", 0.4508, 0.304, 0.9074], ["O", 0.5632, 0.4016, 0.704], ["Tm", 0.2514, 0.7474, 0.8164], ["Tm", 0.7041, 0.2494, 0.8176], ["O", 0.4062, 0.8766, 0.686], ["Tm", 0.2455, 0.179, 0.8291], ["O", 0.0498, 0.7156, 0.9592], ["Tm", 0.9437, 0.4086, 0.5638], ["Tm", 0.102, 0.622, 0.6331], ["O", 0.4, 0.701, 0.9817], ["Tm", 0.1878, 0.5491, 0.7261], ["Tm", 0.402, 0.7456, 0.6321], ["O", 0.7222, 0.047, 0.5744], ["O", 0.5333, 0.14, 0.6749], ["O", 0.3567, 0.2878, 0.6225], ["Tm", 0.3829, 0.1015, 0.6341], ["Tm", 0.3775, 0.3756, 0.5618], ["O", 0.8774, 0.8699, 0.7247], ["O", 0.2376, 0.0986, 0.6764], ["O", 0.1144, 0.6316, 0.7903], ["O", 0.1111, 0.8611, 0.787], ["O", 0.0159, 0.4159, 0.4978], ["O", 0.0122, 0.6464, 0.7023], ["Tm", 0.8253, 0.1442, 0.6225], ["Tm", 0.9804, 0.257, 0.7707], ["O", 0.4981, 0.7109, 0.8562], ["O", 0.7757, 0.5788, 0.7006], ["O", 0.0546, 0.5908, 0.5618], ["Tm", 0.9321, 0.4418, 0.6919], ["O", 0.2702, 0.2485, 0.8967], ["Tm", 0.1175, 0.9193, 0.6224], ["O", 0.7991, 0.3356, 0.7552], ["O", 0.6151, 0.6178, 0.4707], ["O", 0.7486, 0.7769, 0.517], ["O", 0.1369, 0.1074, 0.9832], ["O", 0.0559, 0.4258, 0.756], ["O", 0.8589, 0.8528, 0.812], ["O", 0.0824, 0.2856, 0.8346], ["O", 0.7337, 0.0507, 0.945], ["O", 0.7722, 0.2881, 0.4969], ["O", 0.7065, 0.6769, 0.6001], ["Tm", 0.3616, 0.9009, 0.5474], ["Tm", 0.4294, 0.2973, 0.754], ["Tm", 0.8497, 0.7486, 0.67], ["O", 0.5826, 0.6436, 0.7805], ["Tm", 0.4844, 0.9963, 0.7959], ["O", 0.6496, 0.1086, 0.4643], ["Tm", 0.8038, 0.1073, 0.5185], ["O", 0.0376, 0.5029, 0.8805], ["Tm", 0.8424, 0.518, 0.8757], ["O", 0.8187, 0.5937, 0.8081], ["O", 0.7157, 0.8746, 0.6439], ["O", 0.9964, 0.2417, 0.6975], ["O", 0.1077, 0.4569, 0.6662], ["O", 0.1896, 0.4625, 0.9478], ["O", 0.3875, 0.3596, 0.9817], ["Tm", 0.1616, 0.6302, 0.9115], ["O", 0.791, 0.5178, 0.5433], ["O", 0.6077, 0.141, 0.7684], ["Tm", 0.6443, 0.8666, 0.5799], ["O", 0.4537, 0.4817, 0.5025], ["O", 0.7801, 0.0772, 0.6958], ["O", 0.7765, 0.4421, 0.9454], ["O", 0.3033, 0.5283, 0.589], ["Tm", 0.4498, 0.5341, 0.825], ["O", 0.8705, 0.8659, 0.9813], ["Tm", 0.257, 0.9732, 0.9053], ["O", 0.2138, 0.8044, 0.8845], ["Tm", 0.687, 0.7453, 0.8289], ["O", 0.7233, 0.6643, 0.891], ["O", 0.3339, 0.9342, 0.9756], ["O", 0.2695, 0.7938, 0.4985], ["Tm", 0.8772, 0.6758, 0.5656], ["O", 0.4886, 0.9731, 0.5029], ["O", 0.1281, 0.0545, 0.8674], ["Tm", 0.6903, 0.5094, 0.6414], ["O", 0.858, 0.1181, 0.8019], ["O", 0.127, 0.1239, 0.471], ["O", 0.3032, 0.3785, 0.709], ["O", 0.1415, 0.6096, 0.4701], ["O", 0.1159, 0.3103, 0.5909], ["O", 0.9903, 0.0567, 0.6307], ["Tm", 0.7585, 0.9771, 0.7685], ["O", 0.6093, 0.2002, 0.8797], ["Tm", 0.0059, 0.9883, 0.8205], ["Tm", 0.6954, 0.506, 0.7587], ["Tm", 0.5895, 0.9601, 0.6823], ["O", 0.1112, 0.8977, 0.6892], ["O", 0.2683, 0.2699, 0.5122], ["O", 0.5421, 0.4563, 0.5951], ["Tm", 0.7577, 0.2548, 0.9288], ["O", 0.5279, 0.8555, 0.938], ["O", 0.7784, 0.3247, 0.6505], ["O", 0.6422, 0.9463, 0.8359], ["O", 0.5658, 0.2331, 0.9624], ["Tm", 0.4636, 0.7285, 0.7344], ["O", 0.4836, 0.741, 0.5618], ["O", 0.3424, 0.6078, 0.7688], ["O", 0.2723, 0.5759, 0.8573], ["O", 0.9591, 0.9948, 0.5018], ["O", 0.3494, 0.121, 0.7718], ["O", 0.5973, 0.8851, 0.7476], ["Tm", 0.2403, 0.9715, 0.7336], ["O", 0.235, 0.7764, 0.5912], ["O", 0.4775, 0.9421, 0.6062], ["O", 0.2385, 0.0373, 0.5778], ["O", 0.5222, 0.6317, 0.6693], ["O", 0.9763, 0.7807, 0.6167], ["O", 0.4031, 0.0338, 0.8653], ["Tm", 0.6059, 0.5842, 0.5467], ["Tm", 0.5502, 0.6508, 0.9167], ["Tm", 0.1133, 0.1671, 0.5496], ["O", 0.087, 0.0892, 0.765], ["Tm", 0.411, 0.466, 0.6594], ["O", 0.5014, 0.4766, 0.8936], ["Tm", 0.9644, 0.7298, 0.7688], ["Tm", 0.98, 0.0387, 0.7014]]}, "definitions": "The barrier for holes is the channel's valence edge less the insulator's, and that for electrons is the insulator's conduction edge less the channel's. By our own rule, the glass's valence edge passes over one filled level for every 20 anions, which in oxides usually puts it 0.2 to 0.7 eV under the highest, and with nitrogen can put it further. Its conduction edge passes over up to as many empty levels that are spread over fewer than ten atoms.", "run_times": ["r²SCAN and HSE06 on the channel's crystal in our DFT code (8 atoms): 40 s on 16 vCPUs (AMD EPYC).", "melt, quench and vibrations of the glass with PET-MAD, 6 runs (100 atoms): 1,040 to 2,305 s each on 4 vCPUs (AMD EPYC, Intel Xeon).", "r²SCAN relaxation of the glass in our DFT code, 6 runs (100 atoms): 101 to 878 s each on 16 vCPUs (AMD EPYC, Intel Xeon).", "levels of the glass in our DFT code, once with HSE06 and twice with dielectric-dependent PBE0, 6 runs (100 atoms): 205 to 472 s each on 16 vCPUs (AMD EPYC, Intel Xeon).", "melt and quench of the insulator on the channel with PET-MAD, 10 runs (219 atoms): 577 to 1,211 s each on 16 vCPUs (AMD EPYC, Intel Xeon).", "r²SCAN relaxation of the stack in our DFT code, 10 runs (219 atoms): 234 to 566 s each on 16 vCPUs (Intel Xeon)."]}